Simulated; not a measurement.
{"formula": "Sr2DyCu2GaO7", "space_group": "Ima2", "property": "band gap", "method": {"name": "HSE06, without phonons or spin–orbit coupling", "program": "our DFT code", "known_error": "In our tests on nine magnetic oxides of copper, HSE06's gap was always wider than the measured one, by 1.4 eV on average."}, "notes": ["Real 4f levels can lie within the gap, and absorb light below it.", "Excitations within a partly filled d shell can absorb light far below this gap.", "Coordinates of k are in the reciprocal axes of the conventional cell.", "The remaining notes are on the crystal's structure and ground state.", "Dy is calculated as trivalent, with its 4f electrons held in the core, so their moment and levels are left out. Its PAW file is pslibrary's, regenerated with an added f projector that was set by agreement with VASP.", "A non-collinear magnetic order, of which none was calculated, may be lower.", "r²SCAN can choose the wrong magnetic order, or give one to a crystal that really has none."], "structure": {"cell": {"a": 22.895, "b": 5.457, "c": 5.366}, "sites": [["Sr", "8c", 0.1507, 0.0151, 0], ["Dy", "4a", 0, 0, 0.0025], ["Cu", "8c", 0.0709, 0.5007, 0.0029], ["Ga", "4b", 0.25, 0.5699, 0.9598], ["O", "4b", 0.25, 0.6165, 0.6093], ["O", "8c", 0.0618, 0.2462, 0.2494], ["O", "8c", 0.0641, 0.753, 0.7561], ["O", "8c", 0.176, 0.0411, 0.5239]], "relaxed_in": "r²SCAN", "starting_structure": "a calculated one from the Materials Project"}, "values": {"band_gap_eV": 2.79, "gap_type": "indirect", "valence_top_at": "zone-boundary point k = (0.5, 0.5, 0)", "conduction_bottom_at": "zone-boundary point k = (0, 0.5, 0.5)", "least_direct_gap_eV": 3.5, "least_direct_gap_at": "zone-boundary point k = (0, 0.5, 0.5)", "sizes_of_the_largest_moments_within_atomic_spheres_μB": {"Cu": 0.68}}, "ground_state": {"method": "r²SCAN", "program": "our DFT code", "energy_above_hull_meV_per_atom": 0, "band_gap_eV": 0.47, "magnetic_order_without_4f_moments": "antiferromagnetic"}, "run_times": {"this_property": ["Our DFT code, HSE06 single point with band energies (26 atoms, 25 k-points, bands at 5 k-points, spin-polarised): 24 min on 16 vCPUs (AMD EPYC)."]}}